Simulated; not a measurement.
{"material": "amorphous Zr₆₀Hf₂₅Al₁₅ oxide", "nominal_atomic_percent": {"Al": 5.13, "Hf": 8.55, "O": 65.81, "Zr": 20.51}, "how_its_cells_were_made": "The learned potential PET-MAD-S 1.6 cooled 6 melts of about 99 atoms (starting temperature 4100 to 4400 K) at 91 to 97 K/ps, with its pressure corrected to DFT's, to 45% of their starting temperature, and then to 300 K in a few ps. VASP, in r²SCAN+rVV10 without spin, then relaxed each glass's atoms and volume at 0 K. Springs kept the hot anions from pairing. So fast a quench leaves more disorder than a real glass has, and the composition may really crystallise or unmix.", "cell": "Number 3 of 6. One cell's values scatter about the glass's.", "atoms_in_the_cell": {"Al": 6, "Hf": 8, "O": 65, "Zr": 20}, "structure": {"method": "A learned potential's quench, last relaxed in r²SCAN+rVV10 by our DFT code.", "cubic_cell_side_angstrom": 10.615, "positions_angstrom": {"Al": [[0.38, 0.28, 0.14], [8.33, 0.98, 2.33], [3.13, 9.08, 1.44], [0.63, 6.9, 1.59], [2.49, 2.7, 6.23], [6.85, 4.25, 8.85]], "Hf": [[2.37, 1.48, 2.09], [10.23, 3.58, 1.58], [1.63, 4.7, 4.1], [1.48, 2.79, 9.34], [7.76, 6.71, 4.43], [7.39, 1.31, 10.14], [1.88, 8.61, 9.4], [9.99, 5.54, 9.46]], "O": [[9.0, 8.75, 7.0], [0.9, 4.37, 10.54], [8.24, 5.18, 8.31], [5.93, 0.37, 5.84], [0.83, 6.82, 10.41], [3.56, 10.6, 2.77], [0.01, 9.32, 9.87], [0.2, 6.24, 7.74], [0.4, 1.01, 9.09], [8.87, 7.34, 9.42], [7.43, 10.32, 1.24], [8.44, 3.23, 5.79], [5.69, 2.81, 5.22], [6.25, 9.86, 3.68], [9.24, 2.62, 3.21], [2.74, 4.23, 8.63], [3.69, 9.21, 5.84], [10.47, 3.71, 8.35], [8.6, 2.15, 0.89], [3.07, 1.3, 5.26], [3.98, 2.53, 2.73], [4.21, 8.19, 2.58], [2.1, 10.33, 0.45], [8.42, 5.2, 3.18], [8.33, 0.63, 6.71], [8.4, 10.37, 9.38], [3.14, 2.16, 0.09], [9.87, 10.39, 1.46], [4.69, 9.8, 0.51], [6.76, 8.0, 5.77], [3.64, 4.99, 0.8], [0.36, 5.7, 5.22], [9.7, 7.78, 1.78], [6.2, 8.61, 8.29], [0.37, 0.5, 6.16], [4.14, 6.73, 5.71], [8.99, 0.15, 3.91], [3.07, 7.8, 0.15], [3.15, 4.13, 5.53], [9.19, 8.25, 4.46], [7.72, 2.66, 8.76], [5.64, 1.78, 0.35], [3.3, 9.83, 8.46], [6.16, 4.35, 2.4], [0.78, 3.16, 5.71], [1.2, 2.92, 3.11], [6.8, 1.7, 3.13], [1.22, 8.48, 4.82], [8.77, 6.28, 6.18], [0.54, 5.32, 2.38], [6.66, 7.16, 2.87], [9.03, 4.95, 0.58], [5.74, 6.17, 7.66], [0.69, 1.97, 0.78], [5.78, 0.9, 8.57], [2.85, 6.03, 3.55], [1.58, 8.29, 2.28], [0.97, 9.02, 7.47], [2.96, 7.14, 8.35], [2.54, 1.76, 7.73], [5.67, 3.64, 7.67], [7.05, 7.7, 0.55], [0.99, 0.4, 3.35], [6.3, 4.67, 10.46], [6.53, 5.21, 5.01]], "Zr": [[4.25, 0.6, 9.82], [4.99, 1.0, 4.05], [10.56, 7.56, 6.2], [3.16, 7.82, 4.24], [7.57, 7.24, 7.78], [7.58, 9.82, 5.36], [6.67, 1.92, 6.96], [6.0, 8.89, 1.91], [8.76, 8.87, 0.2], [2.65, 5.72, 9.93], [4.57, 7.97, 7.36], [10.5, 9.23, 3.19], [9.86, 10.41, 7.86], [7.33, 3.52, 3.97], [2.36, 10.48, 6.63], [7.3, 5.76, 1.39], [9.83, 4.48, 6.61], [4.97, 4.86, 6.16], [10.55, 1.64, 4.5], [4.86, 3.5, 1.12]]}}, "density": {"method": "The volume that VASP's r²SCAN+rVV10 gave after the learned potential's quench.", "known_error": "It was 4% from the measured density (root mean square) in 45 oxide glasses and dense films.", "g_per_cm3": 6.18}, "thermal_conductivity": {"method": "Calculated by the harmonic theory of Allen and Feldman, in r²SCAN+rVV10 without spin, by our plane-wave PAW DFT code. That relaxed the cell's atoms again at its volume, to 0.003 eV/Å, and found its force constants by perturbation theory, at 500 eV and Γ. They were interpolated to 4×4×4 wavevectors, with the long-ranged forces of the Born charges. A mode's diffusivity sums its couplings to the others by the heat flux, and we gave that sum's delta function a Gaussian's standard deviation of 1.2 meV, which is four spacings of the lower half of the modes. The modes have Bose–Einstein statistics, and the structure is frozen at every temperature. Anharmonicity, the long free paths of sound waves, any electrons' heat and a film's interfaces are left out.", "known_error": "It usually reads low, and it failed its check on films. For about 55 bulk oxide glasses at room temperature, it gave a median 0.8 of the measured value, and 0.65 to 1.1 for eight in ten. About a quarter of those were measured as diffusivities, which we multiplied by our own heat capacities. For 19 oxide and nitride films the median was 0.8 too, but that range was 0.5 to 1.6, and it predicted the changes between one laboratory's films no better than assuming none. In–Zn and In–Ga–Zn oxides read 0.45 to 0.75, and no oxide of Hf or Zr could be checked. Other temperatures are nearly unchecked, and the cold values can be much lower still, as Si₃N₄'s was at 100 K.", "at_300_k_w_per_m_k": 0.954, "along_x_y_and_z_at_300_k_w_per_m_k": [0.879, 1.04, 0.947], "by_temperature_w_per_m_k": {"100 K": 0.435, "150 K": 0.63, "200 K": 0.775, "250 K": 0.88, "300 K": 0.954, "400 K": 1.05, "500 K": 1.1, "600 K": 1.13}}, "dielectric_response": {"method": "Perturbation theory in r²SCAN+rVV10 by our DFT code, on a shifted 2×2×2 mesh, with the ions' part from the harmonic modes at Γ. One soft mode can dominate that part in a cell.", "known_error": "These weren't themselves checked against measurements. In 356 oxide cells both constants were a median 2% above those of a method in VASP, whose static constant erred by about 25% against measured oxides. That one was 1.6 to 1.8 times too high for five of nine films with much La or Zr, and only 0.4 to 0.6 of the four highest measured constants, those of Nb₂O₅, SrTa₂O₆, LaLuO₃ and a bismuth borate.", "electronic_dielectric_constant": 4.34, "static_dielectric_constant": 19.0, "mean_born_charges_e": {"Al": 3.01, "Hf": 5.05, "O": -2.45, "Zr": 5.04}}, "run_times": ["r²SCAN+rVV10 relaxation, perturbation theory with a field and Allen–Feldman sums in our DFT code (99 atoms): 495 s on 16 vCPUs (AMD EPYC)."]}